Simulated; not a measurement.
{"material": "MoSSe (S–Mo–Se from the bottom) on MoSSe (Se–Mo–S from the bottom), parallel", "series": ["MoSSe (S–Mo–Se from the bottom) on MoSSe (Se–Mo–S from the bottom), parallel: the biaxial strain changes", "MoSSe (S–Mo–Se from the bottom) on MoSSe (Se–Mo–S from the bottom), parallel: the vertical pressure changes", "One layer on MoSSe (Se–Mo–S from the bottom), parallel, on a common lattice: the upper layer changes", "MoSSe (S–Mo–Se from the bottom) on one layer, parallel, on a common lattice: the lower layer changes", "Bilayers of one compound, trigonal prismatic (H), in which one layer is the mirror image of the other: the compound changes"], "method": "Plane-wave PAW DFT in VASP, with static nuclei and a dipole correction, for a free-standing stack. It's relaxed in r²SCAN+rVV10 at 380 eV and 12×12 k-points, and again in each of rev-vdW-DF2, optB86b-vdW and LDA, on that method's own lattice. The lattice is the lone layer's. HSE06-D3(BJ) gives single points on the r²SCAN+rVV10 structures, at 350 eV and 9×9 k-points. Levels are generalised Kohn–Sham ones, on the mesh and the lines of symmetry, or for HSE06 on its mesh and at the main method's edges and valleys. Spin–orbit coupling is left out unless it's named, and starts with spin were tried in r²SCAN+rVV10. Each layer's type of structure is assumed, and it may never have been made in that form. The whole upper layer is shifted along the cell's long diagonal, and at each shift only its mean place in the plane is held. Each stacking keeps its symmetry, which in the hollows is threefold. Barriers and stresses are read from a Fourier series through those energies and slopes. Real bilayers switch by moving their walls, so the barrier gives no coercive field. The FFT grids are set by hand, so that compared runs share them, and VASP warns wherever one is under its accurate size.", "definitions": "In the eclipsed stacking the facing anions lie over each other, and the hollow ones are a third and two thirds of the cell's long diagonal from it. A stacking's letters are its planes' sites from the bottom, with capitals for the anions and a space between layers. Two layers are parallel if the sites run the same way from the first plane of each to its second. The binding energy is against the layers alone on the same lattice, per area of one interface, and a spacing is between the facing planes of atoms. The potential's step is the electrostatic potential in the vacuum above less that below, and so is positive where the dipole points up. An electron's vacuum level is that much higher below than above. The polarisation is the dipole per area, which is ε₀ times the step. The moved electrons are those that cross the middle of a gap as the layers are put together.", "known_errors": ["Against measurements, r²SCAN+rVV10's mean absolute error, as a share of their mean, is 16% for the steps of BN's and four dichalcogenides' parallel stacks of 2 to 6 layers (chiefly Wang et al., arXiv:2108.07659, and Cao et al., arXiv:2407.20303; 14 values, mostly too low; 18% in changes between like cases, with 13 of 16 the right way; mark met); 2.8% for a BN bilayer's steps up to 1.7 GPa (arXiv:2609.30491; 5 values, mostly too high; 13% in changes between like cases, with 10 of 10 the right way; mark met); 6% for the splittings at K between the layers of WSe₂ (2 values; 36% in changes between like cases, with 1 of 1 the right way; mark met); 7% for bilayers' shear modes (10 values, mostly too low; 29% in changes between like cases, with 4 of 4 the right way; mark met); 6% for their breathing modes (7 values, mostly too low; 48% in changes between like cases, with 5 of 5 the right way; mark met); 51% for a shear wall's width in WS₂ (Weston et al., arXiv:1911.12664, who don't define it; 1 value, too high; mark missed); 0.3% for hexagonal layers' lattice constants, against their bulk crystals' (11 values, mostly too high; 2.2% in changes between like cases, with 53 of 53 the right way; mark met); 1.6% for the distances between layers' middles, against their bulk crystals' (13 values, mostly too high; 3.4% in changes between like cases, with 67 of 67 the right way; mark met). The marks are our own, and were set beforehand.", "Barriers and binding energies weren't checked against measurements. In an early sample of these bilayers, the bridge's energy differs from the RPA's by 6% (40 cases, and 30% at worst) in r²SCAN+rVV10, and by 77% (40 cases, mostly above, and 124% at worst) in HSE06-D3(BJ). Neither the RPA nor HSE06-D3(BJ) has its own spacings, on which that energy depends steeply.", "The LDA has no long-range dispersion. Its binding energies in an early sample of bilayers differ from r²SCAN+rVV10's by 34% (144 cases, mostly below, and 50% at worst).", "In an early sample, Quantum ESPRESSO differs from VASP by 7% (47 cases, mostly below, and at worst −9.9 against +1.9 mV) in the step, and 11% (56 cases, mostly below, and 18% at worst) in the bridge's energy. Each such percentage is the sum of the differences' sizes over the sum of the values'. A later case can differ by more than the sample's worst.", "A Janus layer's own step differs between the codes through Quantum ESPRESSO's potentials, which were made for PBE. In one MoSSe layer its step is 11% under VASP's with PseudoDojo's and 5% over with SG15's, while harder potentials move VASP's by under 2%.", "Band edges and gaps weren't checked against measurements. These methods' gaps, HSE06's included, are usually under a free layer's quasiparticle gap."], "layers_from_the_bottom": [{"layer": "MoSSe (Se–Mo–S from the bottom)", "structure": "trigonal prismatic (H)", "r²SCAN+rVV10": {"own_lattice_constant_A": 3.236, "strain_percent": 0.0, "size_of_its_own_step_V": 0.741}}, {"layer": "MoSSe (S–Mo–Se from the bottom)", "structure": "trigonal prismatic (H)", "r²SCAN+rVV10": {"own_lattice_constant_A": 3.236, "strain_percent": 0.0, "size_of_its_own_step_V": 0.741}}], "symmetry": "The two hollow stackings are each other's mirror images, with the same energy and opposite dipoles. So only the first is listed, and the bridge and the eclipsed stacking have no vertical dipole.", "lattice_constant_A": {"r²SCAN+rVV10": 3.236, "rev-vdW-DF2": 3.228, "optB86b-vdW": 3.225, "LDA": 3.182}, "binding_energy_in_the_lower_hollow_meV_per_A2": {"r²SCAN+rVV10": 21.63, "LDA": 13.43}, "stackings": {"first hollow": {"sites": "AbA BcB", "spacing_A": {"r²SCAN+rVV10": 3.063, "rev-vdW-DF2": 2.976, "optB86b-vdW": 2.994, "LDA": 2.843}, "potential's_step_mV": {"r²SCAN+rVV10": -66.1, "rev-vdW-DF2": -75.5, "optB86b-vdW": -71.8, "LDA": -101.0, "HSE06-D3(BJ)": -60.6}, "upward_force_left_on_the_upper_layer_eV_per_A_per_cell": {"HSE06-D3(BJ)": -0.125}, "electrons_moved_up_1e12_per_cm2": {"r²SCAN+rVV10": [2.11]}, "rise_of_the_mean_potential_at_the_atoms_between_the_layers_mV": {"r²SCAN+rVV10": -64.8, "rev-vdW-DF2": -74.0, "rev-vdW-DF2 with spin–orbit coupling": -73.9, "optB86b-vdW": -70.2, "LDA": -98.4, "HSE06": -59.8}, "shear_mode_of_rigid_layers_per_cm": {"r²SCAN+rVV10": 19.2, "rev-vdW-DF2": 20.4, "optB86b-vdW": 20.0, "LDA": 23.2}, "breathing_mode_of_rigid_layers_per_cm": {"r²SCAN+rVV10": 32.7, "rev-vdW-DF2": 33.7, "optB86b-vdW": 33.0, "LDA": 34.9}, "gap_eV": {"r²SCAN+rVV10": 1.01, "rev-vdW-DF2": 0.911, "rev-vdW-DF2 with spin–orbit coupling": 0.892, "optB86b-vdW": 0.942, "LDA": 0.772, "HSE06": 1.417}, "valence_and_conduction_edges_against_the_vacuum_above_eV": {"r²SCAN+rVV10": [-4.907, -3.897], "rev-vdW-DF2": [-4.879, -3.968], "rev-vdW-DF2 with spin–orbit coupling": [-4.872, -3.98], "optB86b-vdW": [-4.848, -3.907], "LDA": [-4.78, -4.009], "HSE06": [-5.111, -3.695]}, "their_places": {"r²SCAN+rVV10": ["Γ, with 47% and 53% on the layers from the bottom", "K, with 100% and 0% on the layers from the bottom"], "rev-vdW-DF2 with spin–orbit coupling": ["Γ, with 47% and 53% on the layers from the bottom", "0.55 of the way from Γ to K, with 65% and 35% on the layers from the bottom"], "HSE06": ["Γ, with 48% and 52% on the layers from the bottom", "K, with 100% and 0% on the layers from the bottom"]}, "splitting_of_the_top_two_filled_levels_at_K_meV": {"r²SCAN+rVV10": 68.0, "rev-vdW-DF2": 78.0, "rev-vdW-DF2 with spin–orbit coupling": 79.0, "optB86b-vdW": 74.0, "LDA": 106.0, "HSE06": 63.0}}, "bridge": {"sites": "midway between the hollows", "energy_over_the_first_hollow_meV_per_cell": {"r²SCAN+rVV10": 15.84, "LDA": 21.28, "HSE06-D3(BJ)": 26.93}, "spacing_A": {"r²SCAN+rVV10": 3.171, "LDA": 2.988}, "upward_force_left_on_the_upper_layer_eV_per_A_per_cell": {"HSE06-D3(BJ)": -0.113}}, "eclipsed": {"sites": "AbA AbA", "energy_over_the_first_hollow_meV_per_cell": {"r²SCAN+rVV10": 74.74, "optB86b-vdW": 75.83, "LDA": 77.57, "HSE06-D3(BJ)": 127.06}, "spacing_A": {"r²SCAN+rVV10": 3.695, "rev-vdW-DF2": 3.618, "optB86b-vdW": 3.623, "LDA": 3.634}, "upward_force_left_on_the_upper_layer_eV_per_A_per_cell": {"HSE06-D3(BJ)": -0.089}}}, "sliding_between_the_hollows": {"change_in_the_step_from_the_first_to_the_second_mV": {"r²SCAN+rVV10": 132.2, "rev-vdW-DF2": 151.0, "optB86b-vdW": 143.7, "LDA": 202.1, "HSE06-D3(BJ)": 121.3}, "half_the_change_in_polarisation_pC_per_m": {"r²SCAN+rVV10": 0.585, "rev-vdW-DF2": 0.669, "optB86b-vdW": 0.636, "LDA": 0.895, "HSE06-D3(BJ)": 0.537}, "methods_agree_on_that_change's_sign": "yes", "barrier_from_the_lower_hollow_meV_per_cell": {"r²SCAN+rVV10": 15.84, "LDA": 21.28}, "barrier_from_the_lower_hollow_meV_per_A2": {"r²SCAN+rVV10": 1.747, "LDA": 2.428}, "largest_shear_stress_out_of_the_lower_hollow_MPa": {"r²SCAN+rVV10": 471.0, "optB86b-vdW": 510.0, "LDA": 678.0}}, "lone_wall_between_opposite_domains": {"model": "These are worked out from each method's sliding curve and the layer's stiffness, by the continuum Frenkel–Kontorova model of two flat sheets that share the strain, and not from a cell with a wall in it. A shear wall runs along the slip, and a tensile one across it. The width is the slip over its steepest gradient.", "layer's_C11_and_C12_N_per_m": {"r²SCAN+rVV10": [132.2, 31.5], "rev-vdW-DF2": [126.2, 28.2], "optB86b-vdW": [127.1, 28.4], "LDA": [135.2, 29.4]}, "shear_wall's_energy_eV_per_nm": {"r²SCAN+rVV10": 0.924, "rev-vdW-DF2": 0.968, "optB86b-vdW": 0.947, "LDA": 1.109}, "shear_wall's_width_nm": {"r²SCAN+rVV10": 3.96, "rev-vdW-DF2": 3.68, "optB86b-vdW": 3.77, "LDA": 3.39}, "tensile_wall's_energy_eV_per_nm": {"r²SCAN+rVV10": 1.496, "rev-vdW-DF2": 1.554, "optB86b-vdW": 1.521, "LDA": 1.772}, "tensile_wall's_width_nm": {"r²SCAN+rVV10": 6.42, "rev-vdW-DF2": 5.9, "optB86b-vdW": 6.06, "LDA": 5.41}}, "r²SCAN+rVV10_along_the_long_diagonal": {"shift_from_the_eclipsed_stacking_A": [0.0, 0.934, 1.868, 2.335, 2.802], "energy_meV_per_cell": [74.74, 47.63, 0.0, 9.01, 15.84], "spacing_A": [3.695, 3.438, 3.063, 3.131, 3.171], "potential's_step_mV": [0.0, -10.6, -66.1, -41.9, 0.0]}, "r²SCAN+rVV10_structure_in_the_first_hollow": {"cell_A": [[2.802, -1.6178, 0.0], [2.802, 1.6178, 0.0], [0.0, 0.0, 24.0]], "fractional_positions": {"Se": "0.0000 0.0000 0.3021; 0.3333 0.3333 0.6980", "Mo": "0.3333 0.3333 0.3726; 0.6667 0.6667 0.6274", "S": "0.0000 0.0000 0.4362; 0.3333 0.3333 0.5638"}}, "run_times": ["r²SCAN+rVV10 relaxation in VASP, 7 runs (3 to 6 atoms): 49 to 381 s each on 8 vCPUs (AMD EPYC, Intel Xeon).", "r²SCAN+rVV10 relaxation in VASP, 4 runs (6 atoms): 186 to 296 s each on 16 vCPUs (AMD EPYC, Intel Xeon).", "r²SCAN+rVV10 single point and bands in VASP (6 atoms): 138 s on 16 vCPUs (AMD EPYC).", "r²SCAN+rVV10 single points in VASP (6 atoms): 506 s on 8 vCPUs (Intel Xeon).", "rev-vdW-DF2 relaxation in VASP, 9 runs (3 to 6 atoms): 29 to 332 s each on 8 vCPUs (AMD EPYC, Intel Xeon).", "rev-vdW-DF2 single point and bands in VASP (6 atoms): 140 s on 8 vCPUs (Intel Xeon).", "rev-vdW-DF2 single point and bands with spin–orbit coupling in VASP (6 atoms): 328 s on 16 vCPUs (AMD EPYC).", "rev-vdW-DF2 single points in VASP (6 atoms): 269 s on 8 vCPUs (AMD EPYC).", "optB86b-vdW relaxation in VASP, 9 runs (3 to 6 atoms): 31 to 333 s each on 8 vCPUs (AMD EPYC, Intel Xeon).", "optB86b-vdW single point and bands in VASP (6 atoms): 158 s on 8 vCPUs (AMD EPYC).", "optB86b-vdW single points in VASP (6 atoms): 222 s on 8 vCPUs (Intel Xeon).", "LDA relaxation in VASP, 9 runs (3 to 6 atoms): 12 to 343 s each on 8 vCPUs (AMD EPYC, Intel Xeon).", "LDA single point and bands in VASP (6 atoms): 117 s on 8 vCPUs (AMD EPYC).", "LDA single points in VASP (6 atoms): 281 s on 8 vCPUs (Intel Xeon).", "HSE06-D3(BJ) single point in VASP, 3 runs (6 atoms): 342 to 839 s each on 32 vCPUs (AMD EPYC, Intel Xeon).", "r²SCAN+rVV10 single points with spin in VASP (6 atoms): 553 s on 8 vCPUs (AMD EPYC).", "r²SCAN+rVV10 single points of the layers, together and alone, in VASP (6 atoms): 316 s on 8 vCPUs (Intel Xeon)."]}